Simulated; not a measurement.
{"formula": "CrNi4", "space_group": "I4/m", "property": "magnetic ground state among collinear orders", "method": {"name": "r²SCAN", "program": "dft", "known_error": "On metals of V to Ni other than oxides and halides in our tests, it told rightly whether a magnet has a net moment or is an antiferromagnet in 82 of 96, made strong magnets' net moments 14% too large on average, and gave moments to 13 of 22 that have no magnetic order. Its competing phases and elements may have used one too. Put on one zero, their energies agreed within 0.13 meV per atom in nine of ten, but about one magnetic run in fifty ended in another state."}, "notes": ["The moments are spins alone, and a site's is that within a sphere whose radius is about 0.4 of its atom's shortest bond.", "r²SCAN puts the magnetic metals Cr, Fe and Co too low in energy beside many of their compounds, so one that has been made can seem unstable, most of all where that element is among its competing phases.", "r²SCAN can give a metal moments that are too large, or that the real one lacks, and can choose the wrong order."], "caution": "Some of these results are doubtful; see the notes after them.", "values": {"magnetic_order": "antiferromagnetic", "kind_of_order_is_decided_in_this_method": true, "net_moment_μB_per_formula_unit": 0.0, "site_moments_μB": {"Cr": [2.36, -2.36], "Ni": [0.04, -0.04]}, "list_of_orders": [{"order": "the ground state's order (spins opposed in none of the Cr–Cr pairs at 3.48 Å, all at 4.31 Å and none at 5.57 Å)", "energy_meV_per_magnetic_atom": -109}, {"order": "spins opposed in all of the Cr–Cr pairs at 3.48 Å, half at 4.31 Å and half at 5.57 Å", "energy_meV_per_magnetic_atom": -89}, {"order": "spins opposed in none of the Cr–Cr pairs at 3.48 Å, half at 4.31 Å and all at 5.57 Å", "energy_meV_per_magnetic_atom": -88}, {"order": "spins opposed in half of the Cr–Cr pairs at 3.48 Å, 3/4 at 4.31 Å and 1/4 at 5.57 Å", "energy_meV_per_magnetic_atom": -88}, {"order": "parallel spins on Cr with Ni opposed", "energy_meV_per_magnetic_atom": 0}]}, "structure": {"cell": {"a": 5.565, "c": 3.491}, "sites": [["Cr", "2a", 0, 0, 0], ["Ni", "8h", 0.1982, 0.4007, 0]], "relaxed_in": "r²SCAN", "starting_structure": "a calculated one, made by putting other elements into a structure from the Materials Project or the Crystallography Open Database and relaxing it with the learned potential PET-OMat"}, "ground_state": {"method": "r²SCAN", "program": "dft", "energy_above_hull_meV_per_atom": 45}, "notes_on_the_results": {"notes": ["By their coarse meshes of k-points, the list's energies can be several meV off.", "Spins are parallel out to 3.49 Å, and opposed in all of the Cr–Cr pairs at 4.30 Å and in none at 5.57 Å. The spins form alternating (100) layers, 2.8 Å apart.", "This is the lowest state found from ten collinear starts. The list's distances and energies, per Cr, are from rougher runs with fewer k-points, on the structure relaxed from parallel spins. With the two compared states relaxed and with the full k-points, this state lies 108 meV per Cr below the state whose large Cr spins are parallel. The list leaves out further states, from −73 up."]}}